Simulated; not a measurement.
{"formula": "La2CuAu3Zn4", "space_group": "P-4m2", "property": "Bader charges", "method": {"name": "r²SCAN, with Bader's analysis of the density", "program": "our DFT code", "known_error": "In our tests on over 100 crystals, our DFT code's and VASP's mean charges of an element differed by 0.01 e in the median, and by about 0.3 e at most, in perchlorates, where our DFT code's match a calculation with all the electrons."}, "notes": ["Sites are numbered by element in the order of the structure's list, and are given only where an element's atoms differ by 0.05 e or more.", "A Bader charge is not an oxidation state: in a salt it's usually smaller, and in an alloy it also counts how the atoms share the space.", "Our own script averages the atoms' charges, and gives any maximum of the density on a bond between two like atoms of a non-metal or metalloid to those atoms.", "Electrons between the atoms, as in an electride, count as an atom's unless the density has a maximum there.", "The values leave out spin–orbit coupling."], "values": {"mean_charges_e": {"La": 1.64, "Cu": -0.35, "Au": -1.18, "Zn": 0.15}, "charges_of_unlike_sites_e": {"Au1": -1.05, "Au2": -1.25, "Zn1": 0.22, "Zn2": 0.22, "Zn3": 0.08}, "mean_basin_volumes_Å3": {"La": 22.6, "Cu": 17.2, "Au": 26.0, "Zn": 15.2}}, "structure": {"cell": {"a": 4.398, "c": 10.41}, "sites": [["La", "2g", 0, 0.5, 0.2435], ["Cu", "1a", 0, 0, 0], ["Au", "1b", 0.5, 0.5, 0], ["Au", "2g", 0, 0.5, 0.6358], ["Zn", "1c", 0.5, 0.5, 0.5], ["Zn", "1d", 0, 0, 0.5], ["Zn", "2g", 0, 0.5, 0.8809]], "relaxed_in": "r²SCAN", "starting_structure": "a calculated one from the Alexandria database"}, "ground_state": {"method": "r²SCAN", "program": "our DFT code", "energy_above_hull_meV_per_atom": 44, "magnetic_order": "none"}, "run_times": {"this_property": ["Our DFT code, r²SCAN single point with Bader charges (10 atoms, 432 k-points): 55 s on 4 vCPUs (AMD EPYC)."]}}